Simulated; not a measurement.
{"formula": "YAl3(BO3)4", "space_group": "R32", "property": "relaxed structure and ground state", "method": {"name": "PBE", "program": "dft", "in_general": "The crystal is relaxed with density functional theory in a plane-wave PAW code, using PBE, a GGA functional, with spin. DFT starts from a learned potential's guess (PET-MAD or PET-OMat) where that lies near the starting structure, and from the starting structure too where the guess goes far. A few collinear magnetic orders are tried wherever a moment survives, and the relaxation keeps the starting symmetry unless such an order lowers it. All this is at 0 K, for perfectly ordered crystals, without zero-point energy, spin–orbit coupling, a Hubbard U or long-range dispersion forces."}, "structure": {"cell": {"a": 9.359, "c": 7.315}, "sites": [["Y", "3a", 0, 0, 0], ["Al", "9d", 0.4449, 0, 0], ["B", "3b", 0, 0, 0.5], ["B", "9e", 0.5563, 0, 0.5], ["O", "9e", 0.1486, 0, 0.5], ["O", "9e", 0.4081, 0, 0.5], ["O", "18f", 0.0322, 0.8161, 0.1878]], "relaxed_in": "PBE", "starting_structure": "a calculated one from the Materials Project", "before_relaxation": {"space_group": "R32", "cell": {"a": 9.365, "c": 7.312}, "sites": [["Y", "3a", 0, 0, 0], ["Al", "9d", 0.4448, 0, 0], ["B", "3b", 0, 0, 0.5], ["B", "9e", 0.5565, 0, 0.5], ["O", "9e", 0.1486, 0, 0.5], ["O", "9e", 0.4082, 0, 0.5], ["O", "18f", 0.0324, 0.8159, 0.1882]]}}, "values": {"volume_Å3_per_atom": 9.25, "density_g_per_cm3": 3.64, "formation_energy_eV_per_atom": -2.812, "band_gap_eV": 5.42, "least_direct_gap_eV": 5.49, "magnetic_order": "none"}, "notes_on_the_results": {"notes": ["Relaxed YAl₃(BO₃)₄: space group R32, 20 atoms in the primitive cell, 9.25 Å³ per atom, 3.64 g/cm³", "Neighbours: Y has 6 O at 2.34 Å [distorted YO₆ trigonal prism; 6 more O at 3.09 Å]. Al has 6 O (2 at 1.88, 2 at 1.94 and 2 at 1.95 Å) [AlO₆ octahedron, angles 77 to 99°]. B1 and B2 have 3 O at 1.38 to 1.39 Å. O1 and O2 have 1 B at 1.39 Å and 2 Al at 1.94 to 1.95 Å. O3 has 1 B at 1.38 Å, 1 Al at 1.88 Å (B–O–Al 134°) and 1 Y at 2.34 Å. The shortest Al–Al distance is 3.04 Å and Y–Al 3.68 Å.", "Formation energy: −2.812 eV per atom, from hcp Y (space group P6_3/mmc), fcc Al (space group Fm-3m), α-rhombohedral B (space group R-3m) and O₂ molecules.", "Magnetism: no moments survive from a start with parallel spins.", "Band gap (PBE): 5.42 eV, indirect, from the zone-boundary point k = (0, 1, 0.5) to a point near k = (0.03, 0, 0.57). The least direct gap is 5.49 eV, at a point near k = (0.14, 0, 0.57). Here k is in the reciprocal axes of the conventional cell."]}, "run_times": {"this_calculation": ["PBE single point, 2 runs (20 atoms): 7 s (208 k-points) and 9 s (4×4×4 k-mesh, spin-polarised) on 4 vCPUs (AMD EPYC).", "PBE relaxation (20 atoms, 4×4×4 k-mesh, 6 steps): 32 s on 4 vCPUs (Intel Xeon).", "PBE single point with band energies, 3 runs (20 atoms, 4×4×4 k-mesh): from 9 s (bands at 24 k-points) to 16 s (bands at 46 k-points) on 4 vCPUs, summing to 39 s.", "Together these used 5.8 vCPU-minutes."]}}